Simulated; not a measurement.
{"formula": "Fe3Al2Ge", "space_group": "P6_3/mmc", "property": "plasma frequency and Fermi velocity", "method": {"name": "r²SCAN", "program": "The DFT code and BoltzTraP2 26.3.1", "known_error": "In our tests on 28 metals, its plasma frequencies missed the measured ones by 13% in the median and were mostly too high, most of all in the magnets Fe and FeSn, at 1.7 and 2.6 times the measured."}, "notes": ["BoltzTraP2 interpolated the bands from 280 irreducible k-points. The sums over the Fermi surface are at 300 K, without spin–orbit coupling. The plasma frequency is Drude's, unscreened. All electrons are taken to have one mean free path λ, which isn't calculated. Correlations that make electrons heavier are left out.", "These are the figures of the magnetic order that is given, and can change much with that order.", "The remaining notes are on the crystal's structure and ground state.", "r²SCAN puts the magnetic metals Cr, Fe and Co too low in energy beside many of their compounds, so one that has been made can seem unstable, most of all where that element is among its competing phases.", "r²SCAN can give a metal moments that are too large, or that the real one lacks, and can choose the wrong order."], "structure": {"cell": {"a": 4.905, "c": 7.535}, "sites": [["Fe", "6h", 0.1727, 0.3454, 0.25], ["Al", "4f", "1/3", "2/3", 0.5646], ["Ge", "2a", 0, 0, 0]], "relaxed_in": "r²SCAN", "starting_structure": "a calculated one from the Alexandria database"}, "values": {"plasma_frequency_eV": 2.22, "rms_fermi_velocity_1e5_m_per_s": 2.8, "resistivity_times_mean_free_path_1e-16_ohm_m2": 29.5, "lowest_plasma_frequency_eV": 2.19, "highest_plasma_frequency_eV": 2.28, "resistivity_times_mean_free_path_along_best_axis_1e-16_ohm_m2": 27.8, "resistivity_times_mean_free_path_along_worst_axis_1e-16_ohm_m2": 33.8}, "ground_state": {"method": "r²SCAN", "program": "dft", "energy_above_hull_meV_per_atom": 52, "magnetic_order": "antiferromagnetic"}, "notes_on_the_results": {"notes": ["The plasma frequency is 2.19 eV in the ab plane and 2.28 along c, with a root mean square of 2.22. On their own k-mesh, these sums have 0.32 states per eV and atom at the Fermi level.", "The resistivity times λ is 27.8 × 10⁻¹⁶ Ω m² in the ab plane and 33.8 along c, with a harmonic mean of 29.5."]}, "run_times": {"this_property": ["r²SCAN single point with band energies, 5 runs (12 atoms, 700 k-points, spin-polarised): from 20 s (bands at 56 k-points) to 36 s (bands at 320 k-points) on 16 vCPUs (AMD EPYC), summing to 2.5 min.", "BoltzTraP2, band interpolation and Boltzmann transport, 3 runs (12 atoms, 10 bands): from 4 s (120 irreducible k-points) to 6 s (280 irreducible k-points) on 4 vCPUs (AMD EPYC), summing to 15 s.", "Together these used 41 vCPU-minutes."]}}